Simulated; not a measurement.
{"formula": "C5H8N12O5", "space_group": "P-1", "property": "Bader charges", "method": {"name": "r²SCAN+rVV10, with Bader's analysis of the density", "program": "our DFT code", "known_error": "In our tests on over 100 crystals, our DFT code's and VASP's mean charges of an element differed by 0.01 e in the median, and by about 0.3 e at most, in perchlorates, where our DFT code's match a calculation with all the electrons."}, "notes": ["Sites are numbered by element in the order of the structure's list, and are given only where an element's atoms differ by 0.05 e or more.", "A Bader charge is not an oxidation state: in a salt it's usually smaller, and in an alloy it also counts how the atoms share the space.", "Our own script averages the atoms' charges, and gives any maximum of the density on a bond between two like atoms of a non-metal or metalloid to those atoms.", "The remaining notes are on the crystal's structure and ground state.", "In a crystal of molecules, the gap in r²SCAN+rVV10 was typically 35 to 45% narrower than by G₀W₀ in our tests."], "structure": {"cell": {"a": 6.99, "b": 7.415, "c": 12.469, "alpha": 76.47, "beta": 72.37, "gamma": 66.78}, "sites": [["C", "2i", 0.037, 0.4346, 0.3536], ["C", "2i", 0.1625, 0.6292, 0.7154], ["C", "2i", 0.2574, 0.7462, 0.7464], ["C", "2i", 0.4301, 0.4854, 0.1502], ["C", "2i", 0.4296, 0.695, 0.8], ["H", "2i", 0.054, 0.2555, 0.9795], ["H", "2i", 0.1626, 0.976, 0.3772], ["H", "2i", 0.1989, 0.7293, 0.3971], ["H", "2i", 0.2171, 0.2926, 0.0462], ["H", "2i", 0.2444, 0.0613, 0.0316], ["H", "2i", 0.314, 0.221, 0.919], ["H", "2i", 0.3611, 0.8183, 0.2927], ["H", "2i", 0.3732, 0.8039, 0.4266], ["O", "2i", 0.0783, 0.3941, 0.7003], ["O", "2i", 0.2823, 0.1437, 0.4744], ["O", "2i", 0.2811, 0.0221, 0.7543], ["O", "2i", 0.4275, 0.3478, 0.4872], ["O", "2i", 0.4417, 0.0812, 0.1612], ["N", "2i", 0.0111, 0.7171, 0.6529], ["N", "2i", 0.1742, 0.4647, 0.3967], ["N", "2i", 0.1732, 0.9388, 0.7215], ["N", "2i", 0.1981, 0.6781, 0.0602], ["N", "2i", 0.2099, 0.4384, 0.7463], ["N", "2i", 0.206, 0.2078, 0.9947], ["N", "2i", 0.2718, 0.8339, 0.3743], ["N", "2i", 0.2809, 0.7853, 0.0895], ["N", "2i", 0.2875, 0.4882, 0.0972], ["N", "2i", 0.2969, 0.3091, 0.4548], ["N", "2i", 0.4278, 0.6682, 0.1468], ["N", "2i", 0.445, 0.8672, 0.8037]], "relaxed_in": "r²SCAN+rVV10", "starting_structure": "a measured one from the Crystallography Open Database"}, "values": {"mean_charges_e": {"C": 1.01, "H": 0.51, "O": -0.53, "N": -0.54}, "charges_of_unlike_sites_e": {"C1": 1.71, "C2": 1.13, "C3": 0.63, "C4": 1.08, "C5": 0.49, "O1": -0.75, "O2": -0.51, "O3": -0.32, "O4": -0.55, "O5": -0.5, "N1": -1.19, "N2": -0.73, "N3": -0.45, "N4": -0.19, "N5": -0.57, "N6": -1.21, "N7": -1.17, "N8": -0.17, "N9": -0.7, "N10": 0.65, "N11": -0.7, "N12": -0.02}, "mean_basin_volumes_Å3": {"C": 6.7, "H": 2.7, "O": 14.0, "N": 12.8}}, "ground_state": {"method": "r²SCAN+rVV10", "program": "our DFT code", "energy_above_hull_meV_per_atom": 467, "magnetic_order": "none"}, "notes_on_the_results": {"notes": ["The remaining notes are on the crystal's structure and ground state.", "Its volume ends 6% smaller than in the measured structure from which it began. The calculation leaves out thermal and zero-point expansion."]}, "run_times": {"this_property": ["Our DFT code, r²SCAN+rVV10 single point with Bader charges (60 atoms, 80 k-points): 55 s on 16 vCPUs (Intel Xeon)."]}}